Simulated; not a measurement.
{"formula": "NbNi4B2", "space_group": "Cmmm", "property": "electric field gradients and quadrupole couplings", "method": {"name": "r²SCAN", "program": "our DFT code", "known_error": "In our tests on 74 crystals, none a known magnet or with a U, 83 quadrupole couplings lay typically 10% from the measured ones, but small ones can be far off, and in four salts with nearly degenerate d orbitals Fe's Mössbauer splittings were mostly 1.6 to 3 times too large."}, "notes": ["The gradients are for atoms at rest. Vzz is the tensor's principal value of largest size. A coupling is the size of eQVzz/h, for the isotope's tabulated quadrupole moment Q (Stone, IAEA, INDC(NDS)-0833, 2021). A site's number counts its element's sites in the structure's order.", "The gradients are those of the magnetic state, whose order, uneven filling of the orbitals or slight distortion can give a site a gradient or an asymmetry that the structure's symmetry forbids. Where it makes a site's atoms differ, the largest is given. An NQR line leaves out the hyperfine field of that order, which would split it."], "caution": "Some of these results are doubtful; see the notes after them.", "values": {"sites": {"Nb": {"Vzz_1e21_V_per_m2": -2.36, "asymmetry": 0.29, "isotope": "93Nb", "quadrupole_coupling_size_MHz": 18.3, "highest_NQR_line_MHz": 3.02}, "Ni1": {"Vzz_1e21_V_per_m2": 0.67, "asymmetry": 0.3, "isotope": "61Ni", "quadrupole_coupling_size_MHz": 2.63, "highest_NQR_line_MHz": 1.33}, "Ni2": {"Vzz_1e21_V_per_m2": 1.36, "asymmetry": 0.44, "isotope": "61Ni", "quadrupole_coupling_size_MHz": 5.33, "highest_NQR_line_MHz": 2.75}, "B": {"Vzz_1e21_V_per_m2": -0.29, "asymmetry": 0.07, "Vzz_axis": "along b (towards a neighbouring B)", "isotope": "11B", "quadrupole_coupling_size_MHz": 0.284, "highest_NQR_line_MHz": 0.142}}}, "structure": {"cell": {"a": 3.362, "b": 12.216, "c": 3.358}, "sites": [["Nb", "2a", 0, 0, 0], ["Ni", "4i", 0, 0.3261, 0], ["Ni", "4j", 0, 0.1737, 0.5], ["B", "4j", 0, 0.4281, 0.5]], "relaxed_in": "r²SCAN", "starting_structure": "a calculated one from the Alexandria database"}, "ground_state": {"method": "r²SCAN", "program": "our DFT code", "energy_above_hull_meV_per_atom": 59, "magnetic_order": "ferromagnetic", "kind_of_order_is_decided_in_this_method": false}, "notes_on_the_results": {"notes": ["By Löwdin's projections, B's p orbital along the axis of Vzz holds 0.95 electrons, and the two across it 0.94 each on average. These counts move charge from anions to cations, so they compare only between sites with like neighbours, and to about 0.03 electron. In our tests an imbalance of under 0.2 electron followed the gradient poorly.", "The gradient at Ni1 and Ni2 is less sure than the known error says. In our repeats of gradients over 0.3 × 10²¹ V/m² that passed our other checks, our DFT code's and VASP's sizes differed by over a quarter at 17 of 48 sites of Ni and 12 of 44 of Ir, against 4% of all others.", "At Nb, Ni1 and Ni2, a coarser mesh of k-points may change the gradient by up to a quarter, or by 0.04 × 10²¹ V/m² where it is small.", "The remaining notes are on the crystal's structure and ground state.", "The magnetic order is undecided, since the lowest states are too close to rank with confidence. DFT often gives a metal weak moments that the real one lacks, so this one's may not be real."]}, "run_times": {"this_property": ["Our DFT code, r²SCAN single point with electric field gradients, 2 runs (7 atoms, spin-polarised): 57 s (2,700 k-points) and 69 s (5,760 k-points) on 16 vCPUs (AMD EPYC).", "Our DFT code, r²SCAN single point (7 atoms, 1,280 k-points, spin-polarised): 41 s on 16 vCPUs (AMD EPYC).", "Together these used 45 vCPU-minutes."]}}